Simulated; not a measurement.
{"formula": "TaNiCu2", "space_group": "Pmmn", "property": "Bader charges", "method": {"name": "r²SCAN, with Bader's analysis of the density", "program": "our DFT code", "known_error": "In our tests on over 100 crystals, our DFT code's and VASP's mean charges of an element differed by 0.01 e in the median, and by about 0.3 e at most, in perchlorates, where our DFT code's match a calculation with all the electrons."}, "notes": ["A Bader charge is not an oxidation state: in a salt it's usually smaller, and in an alloy it also counts how the atoms share the space.", "Our own script averages the atoms' charges, and gives any maximum of the density on a bond between two like atoms of a non-metal or metalloid to those atoms.", "Electrons between the atoms, as in an electride, count as an atom's unless the density has a maximum there.", "The values leave out spin–orbit coupling."], "structure": {"origin_choice": 2, "cell": {"a": 4.284, "b": 5.219, "c": 4.546}, "sites": [["Ta", "2a", 0.25, 0.25, 0.1346], ["Ni", "2b", 0.25, 0.75, 0.1608], ["Cu", "4e", 0.25, 0.5031, 0.6442]], "relaxed_in": "r²SCAN", "starting_structure": "a calculated one from the Open Quantum Materials Database"}, "values": {"mean_charges_e": {"Ta": 1.31, "Ni": -0.6, "Cu": -0.36}, "mean_basin_volumes_Å3": {"Ta": 13.3, "Ni": 12.8, "Cu": 12.3}}, "ground_state": {"method": "r²SCAN", "program": "our DFT code", "energy_above_hull_meV_per_atom": 83, "magnetic_order": "none"}, "run_times": {"this_property": ["Our DFT code, r²SCAN single point with Bader charges (8 atoms, 864 k-points): 48 s on 4 vCPUs (AMD EPYC)."]}}